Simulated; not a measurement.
{"formula": "TbCuPb", "space_group": "P6_3mc", "property": "Seebeck coefficient against doping and temperature", "of": {"carriers": "holes"}, "method": {"name": "Boltzmann equation at a constant relaxation time, on HSE06's bands without spin–orbit coupling, as our own script fitted them to its levels and r²SCAN's", "program": "Our DFT code and BoltzTraP2 26.3.1", "known_error": "In our tests on five undoped semimetals at 300 K, it had the wrong sign in two, and missed the measured coefficients by 8 to 79 μV/K, while it gave another, Fe₂VAl, a false gap of about 1 eV. In later tests with our DFT code on ScAs and WSi₂, whose bands overlap by over 1 eV, it had the right signs, and missed their small coefficients by up to 7 μV/K. Our only test on a doped crystal whose bands overlap by over 0.1 eV in r²SCAN was Cu₃SbSe₄, which is really a semiconductor, and there it missed measured coefficients by up to 370 μV/K. Those tests were with spin–orbit coupling."}, "notes": ["Each mass is that of one parabolic band with as many holes and the same conductivity or Seebeck coefficient. Those are of the holes alone, and count the undoped crystal's own among them. The Seebeck mass is null where no such band was found.", "The values without an axis are for grains of all orientations side by side.", "While one sign of carrier conducts, the coefficient depends on how the relaxation time changes with energy, and not on its length. The second set of values has scattering in proportion to the density of states, which in doped crystals missed measurements by more, nearly always falling short, and sometimes had the wrong sign. Among undoped semimetals it had the measured sign in CoSi, NbP, NbAs, TaAs and ScAs, but on r²SCAN's bands not in Fe₂VAl.", "Doping only moves the Fermi level in the static crystal's bands, which is crude at 10²¹ per cm³. Phonon drag and polarons are left out, and whether the crystal can be so doped or so heated isn't calculated.", "The remaining notes are on the crystal's structure and ground state.", "A real form can lie above another if it is made at high pressure or temperature. DFT can also misrank two forms, as r²SCAN puts rutile above anatase, and hcp Co above bcc.", "Tb is calculated as trivalent, with its 4f electrons held in the core, so their moment and levels are left out. Its PAW file is pslibrary's, regenerated with an added f projector that was set by agreement with VASP.", "The ground state's values with spin–orbit coupling are our DFT code's without it, plus the changes that VASP finds in r²SCAN, since our DFT code can't add it with our PAW files that hold 4f electrons in the core."], "caution": "Some of these results are doubtful; see the notes after them.", "structure": {"cell": {"a": 4.58, "c": 7.401}, "sites": [["Tb", "2a", 0, 0, 0], ["Cu", "2b", "1/3", "2/3", 0.1707], ["Pb", "2b", "1/3", "2/3", 0.7696]], "relaxed_in": "r²SCAN", "starting_structure": "a calculated one from the Materials Project"}, "values": {"net_doping_per_cm3": [1e+18, 1e+19, 1e+20, 1e+21], "seebeck_coefficient_microvolt_per_K": {"300 K": [-11, -11, -11, 1], "600 K": [-20, -20, -19, 6], "900 K": [-26, -26, -24, 9]}, "seebeck_coefficient_with_scattering_by_density_of_states_microvolt_per_K": {"300 K": [10, 10, 10, -27], "600 K": [25, 25, 27, -30], "900 K": [36, 36, 36, -22]}, "seebeck_coefficient_by_axis_microvolt_per_K": {"a": {"300 K": [-10, -10, -10, -1], "600 K": [-19, -19, -18, 1], "900 K": [-25, -25, -24, 2]}, "c": {"300 K": [-13, -13, -12, 13], "600 K": [-24, -24, -22, 29], "900 K": [-33, -33, -28, 40]}}, "conductivity_over_relaxation_time_1e18_per_ohm_m_s": {"300 K": [96, 96, 93, 83], "600 K": [96, 96, 93, 83], "900 K": [97, 97, 94, 85]}, "conductivity_over_relaxation_time_by_axis_1e18_per_ohm_m_s": {"a": {"300 K": [120, 120, 120, 100], "600 K": [120, 120, 120, 100], "900 K": [120, 120, 120, 100]}, "c": {"300 K": [45, 45, 43, 46], "600 K": [46, 45, 44, 47], "900 K": [47, 47, 46, 49]}}, "undoped_seebeck_coefficient_microvolt_per_K": {"300 K": -11, "600 K": -20, "900 K": -26}, "undoped_seebeck_coefficient_with_scattering_by_density_of_states_microvolt_per_K": {"300 K": 10, "600 K": 25, "900 K": 36}, "undoped_seebeck_coefficient_by_axis_microvolt_per_K": {"a": {"300 K": -10, "600 K": -19, "900 K": -25}, "c": {"300 K": -13, "600 K": -24, "900 K": -33}}, "undoped_conductivity_over_relaxation_time_1e18_per_ohm_m_s": {"300 K": 96, "600 K": 96, "900 K": 97}, "undoped_conductivity_over_relaxation_time_by_axis_1e18_per_ohm_m_s": {"a": {"300 K": 120, "600 K": 120, "900 K": 120}, "c": {"300 K": 45, "600 K": 46, "900 K": 47}}, "undoped_carriers_of_each_sign_per_cm3": {"300 K": 4.3e+20, "600 K": 4.5e+20, "900 K": 4.8e+20}, "fermi_level_below_the_valence_band_top_eV": {"300 K": [0.87, 0.87, 0.89, 1.22], "600 K": [0.88, 0.88, 0.9, 1.2], "900 K": [0.89, 0.9, 0.92, 1.19]}, "conductivity_mass_in_electron_masses": {"300 K": [0.2, 0.2, 0.21, 0.34], "600 K": [0.21, 0.21, 0.22, 0.34], "900 K": [0.22, 0.22, 0.23, 0.35]}, "seebeck_mass_in_electron_masses": {"300 K": [0.22, 0.22, 0.21, null], "600 K": [0.21, 0.21, 0.21, 0.15], "900 K": [0.2, 0.2, 0.2, 0.22]}, "highest_power_factor_over_relaxation_time_1e10_W_per_m_K2_s": {"300 K": 0.083, "600 K": 0.29, "900 K": 0.72}, "doping_at_that_power_factor_per_cm3": {"300 K": 8e+20, "600 K": 1e+21, "900 K": 1e+21}, "seebeck_coefficient_at_that_power_factor_microvolt_per_K": {"300 K": 3, "600 K": 6, "900 K": 9}, "overlap_of_these_bands_eV": 1.08}, "ground_state": {"method": "r²SCAN", "program": "our DFT code", "energy_above_hull_meV_per_atom": 27, "magnetic_order_without_4f_moments": "none"}, "notes_on_the_results": {"notes": ["The bands are r²SCAN's, corrected by a fit to HSE06's own levels at 78 k-points. Near the edges the fit misses a point that is left out of it by about 16 meV, on average.", "The bands have an overlap of 1.08 eV, against an overlap of 0.90 eV in r²SCAN. A narrow gap or an overlap can change much with the method, and these results with it. The 4f electrons of Tb are held in the core. That leaves out their moments, which would scatter the carriers, and their levels, which may lie in the gap and trap them.", "Within 0.3 eV of their top, the valence bands have maxima at a point near k = (0, 0, 0.12) (2 valleys, shared by 2 bands). Here k is in the reciprocal axes of the conventional cell. Valleys with a barrier of under 15 meV between them count as one.", "These bands leave out spin–orbit coupling, which our DFT code can't give with the PAW files that we made to hold 4f in the core. It would change the coefficient wherever it splits or moves a band's edge, and may well split the holes', which several bands share. In VASP's r²SCAN, the bands have an overlap of 0.94 eV with it, and an overlap of 0.92 eV without.", "BoltzTraP2 interpolated the bands from 668 k-points that symmetry leaves distinct, and misses further points in and around the overlap by about 3 meV.", "If the real crystal has a gap, even HSE06 may leave it too narrow or closed, since the structure was relaxed without one, which can move the bonds that set it.", "The undoped crystal's own electrons and holes change the coefficient by 10 μV/K or more up to 10²⁰ per cm³ at 300 K, up to 10²⁰ at 600 K and up to 10²¹ at 900 K, and the second set's often at heavier doping and lower temperature too. Those values, of which some even have their sign reversed, hang on the overlap, and on giving electrons and holes the same relaxation time.", "The undoped values hang on the overlap, and the coefficient above all on the assumption that electrons and holes have the same relaxation time. At 300, 600 and 900 K the two sets disagree even in its sign, so the bands alone don't settle it.", "The highest power factor is sought among the dopings of 10¹⁷ to 10²¹ per cm³ that give the coefficient the carriers' own sign, and leave the Fermi level within 0.5 eV of the overlap. At 600 and 900 K it is still rising at one of those limits. At 300, 600 and 900 K its coefficient is under 100 μV/K in size, so the carriers' own conduction of heat would leave a poor thermoelectric.", "The remaining notes are on the crystal's structure and ground state.", "The crystal lies 27 meV per atom above another structure of this formula, one built by analogy with a form of TbAuPb, in space group F-43m."]}, "run_times": {"this_property": ["Our DFT code, r²SCAN single point with band energies, 7 runs (6 atoms, 486 k-points): from 13 s (bands at 10 k-points) to 48 s (bands at 247 k-points) on 4 vCPUs (Intel Xeon), summing to 3.7 min.", "Gaussian-process model of a hybrid's correction to the bands, 4 runs: 1 to 2 s each on 4 vCPUs (AMD EPYC), summing to 5 s.", "Our DFT code, HSE06 single point with band energies, 3 runs (6 atoms, 75 k-points, light settings): from 1.9 min (bands at 20 k-points) to 5.2 min (bands at 28 k-points) on 16 vCPUs, summing to 9.6 min.", "BoltzTraP2, band interpolation and Boltzmann transport (6 atoms, 11 bands, 668 irreducible k-points): 34 s on 4 vCPUs (AMD EPYC).", "BoltzTraP2, band interpolation and search for valleys (6 atoms, 11 bands, 668 irreducible k-points): 27 s on 4 vCPUs (AMD EPYC).", "Together these used 2.9 vCPU-hours."]}}